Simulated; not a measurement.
{"formula": "Cs2CuAuBr2Cl4", "space_group": "I4/mmm", "property": "spin–orbit splittings at the band edges", "method": {"name": "r²SCAN with spin–orbit coupling", "program": "dft", "known_error": "In our tests on 11 semiconductors with no atom heavier than tellurium, r²SCAN's split-off energies were typically 5% under the measured ones (in Carrier and Wei, arXiv:cond-mat/0403409), while its gaps are usually too narrow, and its spin splittings have had only one test against measurement (Sakano et al., arXiv:1205.3005)."}, "notes": ["The bands, and so the gap, were made self-consistent with spin–orbit coupling, with no atom moved.", "The crystal has an inversion, which with time reversal keeps every level twofold, so no band's spins are split.", "Coordinates of k are in the reciprocal axes of the conventional cell.", "The remaining notes are on the crystal's structure and ground state.", "r²SCAN binds monovalent Cu in halides too weakly against divalent Cu and the metal, by 0.3 to 0.5 eV for each Cu atom in our tests against measurement. So it makes the real CuCl, CuBr and CuI unstable, and halides with less Cu too stable.", "r²SCAN+rVV10 puts Cu's and Ag's filled d levels too high, so such a compound's gap is typically 1 to 2 eV too narrow, and can close."], "values": {"r²SCAN_gap_without_the_coupling_eV": 0.39, "r²SCAN_gap_with_the_coupling_eV": 0.41, "valence_top_at": "near k = (0.35, 0, 0.02)", "conduction_bottom_at": "near k = (0.5, 0, 0.17)", "valence_spin_splitting_meV": 0, "valence_spin_splitting_coefficient_α_eV_Å": 0, "conduction_spin_splitting_meV": 0, "conduction_spin_splitting_coefficient_α_eV_Å": 0}, "structure": {"cell": {"a": 7.201, "c": 11.006}, "sites": [["Cs", "4d", 0, 0.5, 0.25], ["Cu", "2a", 0, 0, 0], ["Au", "2b", 0, 0, 0.5], ["Br", "4e", 0, 0, 0.2089], ["Cl", "8h", 0.2677, 0.2677, 0]], "relaxed_in": "r²SCAN+rVV10", "starting_structure": "a calculated one from the Open Quantum Materials Database"}, "ground_state": {"method": "r²SCAN+rVV10", "program": "dft", "energy_above_hull_meV_per_atom": 30, "magnetic_order": "none"}, "notes_on_the_results": {"notes": ["Without the coupling, neither edge is a threefold level that lies clear of the other bands, so no split-off energy is given."]}, "run_times": {"this_property": ["r²SCAN single point, 2 runs (10 atoms): 9 s (32 k-points) and 11 s (5×5×5 k-mesh) on 4 vCPUs (Intel Xeon).", "r²SCAN single point with band energies, 2 runs (10 atoms, 75 k-points): 12 s (bands at 15 k-points) and 25 s (bands at 62 k-points) on 4 vCPUs (Intel Xeon).", "r²SCAN+SOC single point with band energies (10 atoms, 75 k-points, with a search for the band edges over many further k-points): 14 s on 16 vCPUs (Intel Xeon).", "Together these used 7.5 vCPU-minutes."]}}